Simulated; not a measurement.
{"formula": "Hf2CoGa", "space_group": "P2_1/m", "property": "magnetic ordering temperature, exchange couplings and magnons", "method": {"name": "r²SCAN linear response, with a classical Monte Carlo", "program": "The DFT code and UppASD 6.0.2"}, "notes": ["The spins are turned slightly, with all the electrons free to relax, and the energy is mapped on E = −Σ J e·e over pairs of unit vectors, so a positive J favours parallel spins.", "The Curie–Weiss temperature is much rougher than an ordering temperature, and can have the wrong sign where couplings compete.", "A coupling's neighbours are the number of such pairs that an atom of its first site has, on average.", "The values leave out spin–orbit coupling.", "The remaining notes are on the crystal's structure and ground state.", "r²SCAN puts the magnetic metals Cr, Fe and Co too low in energy beside many of their compounds, so one that has been made can seem unstable, most of all where that element is among its competing phases."], "caution": "Some of these results are doubtful; see the notes after them.", "values": {"neel_temperature_K": 101, "mean_field_temperature_K": 155, "curie_weiss_temperature_K": -239, "model_keeps_the_order": true, "magnon_bandwidth_meV": 120, "fastest_magnon_speed_km_per_s": 59, "mean_spins_by_hirshfeld_partitioning_μB": {"Co": 0.9}, "chief_couplings": [{"pair": "Co–Co", "distance_Å": 4.02, "neighbours": 2, "spins": "parallel", "J_meV": -5.6}, {"pair": "Co–Co", "distance_Å": 4.26, "neighbours": 2, "spins": "opposed", "J_meV": -9.5}, {"pair": "Co–Co", "distance_Å": 4.26, "neighbours": 2, "spins": "opposed", "J_meV": -6.7}, {"pair": "Co–Co", "distance_Å": 4.29, "neighbours": 2, "spins": "opposed", "J_meV": -5.1}, {"pair": "Co–Co", "distance_Å": 6.66, "neighbours": 2, "spins": "opposed", "J_meV": -2.7}, {"pair": "Co–Co", "distance_Å": 6.82, "neighbours": 2, "spins": "parallel", "J_meV": 1.9}, {"pair": "Co–Co", "distance_Å": 7.11, "neighbours": 2, "spins": "opposed", "J_meV": -1.2}, {"pair": "Co–Co", "distance_Å": 7.11, "neighbours": 2, "spins": "opposed", "J_meV": -0.4}]}, "structure": {"cell": {"a": 5.389, "b": 4.024, "c": 6.818, "beta": 110.62}, "sites": [["Hf", "2e", 0.1909, 0.25, 0.4363], ["Hf", "2e", 0.2276, 0.25, 0.9125], ["Co", "2e", 0.6549, 0.25, 0.2938], ["Ga", "2e", 0.6661, 0.25, 0.7835]], "relaxed_in": "r²SCAN", "starting_structure": "a guess, made by putting other elements into a known structure and scaling its cell"}, "ground_state": {"method": "r²SCAN", "program": "dft", "energy_above_hull_meV_per_atom": 82, "magnetic_order": "antiferromagnetic"}, "notes_on_the_results": {"notes": ["The state that began with all its spins parallel has lost its moments, and lies 20 meV per spin above this order in r²SCAN, which is far less than parallel spins do in the model. So its spins don't follow the model, and none of these values can be relied on.", "In this calculation it is a metal. The spins of Co are given the atoms' own moments, by Hirshfeld's partitioning, since the DFT code's figure for the moment that turns with each is much smaller, or of the other sign. The magnons depend on that choice, and are rough.", "All of one atom's couplings add up to: Co +40.0 meV. In such a sum each counts as positive where it favours this order. The model fades them out between 12 and 24 Å, and each sum is of the faded ones, though the chief couplings are given whole. In the model, parallel spins lie 51 meV per spin above this order, with the structure held.", "In the model this order is stable against every small turn, so no spiral, canting or other order lies lower.", "Moments this small change their size as they turn, which the model leaves out, so the temperatures may be wrong by a factor of two or more. Couplings that oppose this order cancel 39% of those that favour it. The Monte Carlo's figure is sensitive to errors in that share.", "The magnons are from linear spin-wave theory without anisotropy. The long waves' speed in the slowest direction couldn't be settled. The higher magnons would be broadened by the electrons' spin flips. The model holds these small moments at a fixed size, so its magnons may be far off.", "The response is on a k-mesh of 648 points, with a smearing of 0.1 eV.", "A metal's distant couplings converge slowly. In our test on 142 metals of up to 16 atoms, by the force theorem, a k-mesh 1.5 times as fine, with the couplings faded out by 36 Å, changed the mean-field temperature by a median 1%. It changed those stiffnesses and magnon speeds that we would give as values by a median 3%, and one in ten by over 14%, and it reversed the order's stability against small turns in 9 of the metals.", "The remaining notes are on the crystal's structure and ground state.", "Only some starts reach its moments, and DFT often gives such a metal moments that the real one lacks, so this one's may not be real."]}, "run_times": {"this_property": ["r²SCAN single point (8 atoms, 120 k-points, spin-polarised, light settings): 32 s on 4 vCPUs (Intel Xeon).", "r²SCAN single point with exchange couplings (8 atoms, 648 k-points, spin-polarised): 20 min on 16 vCPUs (Intel Xeon).", "UppASD, classical Heisenberg Monte Carlo temperature scan with the model's ground state and spin waves (2 spins and 834 couplings per cell, supercells of some thousands of spins): 5.4 min on 2 vCPUs (AMD EPYC).", "Together these used 5.6 vCPU-hours."]}}